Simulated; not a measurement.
{"formula": "CaPd2Zn2", "space_group": "I4/mmm", "property": "optical response and colour of a metal", "method": {"name": "r²SCAN", "program": "dft", "known_error": "In our tests on 21 metals, its reflectance near 633 nm missed the measured one by 4 percentage points in the median, but by 19 to 28 in copper, TiN and AuAl₂, and in an earlier test by 38 in VN."}, "notes": ["The spectrum is that of independent particles, without local fields or spin–orbit coupling. The free electrons' damping isn't calculated, but taken as 0.1 eV. The transitions between bands are smeared by 0.1 eV, and their lifetimes, which would smooth peaks and dips, are left out.", "A reflectance is a flat surface's at normal incidence, and the colour is that of its mirror reflection in daylight. They and ε are means over polarisations. The film is free-standing and has that mean ε, and the sunlight is AM1.5G. The sphere is far smaller than the wavelength, and a value for a range is a mean over photon energy.", "The lowest plasmon is taken as the first energy at which ε₁ rises through zero with an ε₂ under 2, or under 5 if that zero is sharp. The strongest peak of energy loss can lie far higher. Over 8 eV ε₁ often grazes zero, so the plasmon can be many eV wide, and another zero could have counted. Its energy hasn't been tested against measurement."], "structure": {"cell": {"a": 4.146, "c": 21.527}, "sites": [["Ca", "4e", 0, 0, 0.13], ["Pd", "4d", 0, 0.5, 0.25], ["Pd", "4e", 0, 0, 0.4322], ["Zn", "4c", 0, 0.5, 0], ["Zn", "4e", 0, 0, 0.3167]], "relaxed_in": "r²SCAN", "starting_structure": "a calculated one from the Alexandria database"}, "values": {"unscreened_plasma_energy_of_free_electrons_eV": 4.71, "least_unscreened_plasma_energy_over_polarisations_eV": 3.61, "polarisation_of_plasmon_and_onset": "across c", "lowest_plasmon_eV": 10.4, "interband_onset_eV": null, "reflectance_percent": {"450 nm": 56, "550 nm": 68, "633 nm": 71, "650 nm": 71}, "permittivity_at_633_nm": {"ε1": -12, "ε2": 11}, "interband_ε2": {"0.5 eV": 67, "0.75 eV": 68, "1 eV": 46, "1.25 eV": 31, "1.5 eV": 19, "2 eV": 11, "3 eV": 5.8, "5 eV": 4.3}, "plasmonic_quality_−ε1/ε2_at_633_nm": 1.1, "colour_CIELAB": {"L*": 85, "a*": 0, "b*": 10, "C*": 10}, "sunlight_absorbed_by_an_opaque_piece_percent": 29, "daylight_through_a_10_nm_film_percent": 39, "width_of_hyperbolic_range_eV": 0.0, "absorption_of_a_small_sphere_in_water_um2_per_um3": {"400 to 700 nm": 30, "700 to 1350 nm": 3.9}, "mean_interband_ε2_from_800_to_2500_nm": 45}, "ground_state": {"method": "r²SCAN", "program": "dft", "energy_above_hull_meV_per_atom": 34, "magnetic_order": "none"}, "notes_on_the_results": {"notes": ["The free electrons' plasma energy is 4.71 eV (5.2 across c and 3.6 along c). The plasmon is given for light polarised across c, where the crystal conducts best. That polarisation's ε₁ first rises through zero at 7.08 eV, but with an ε₂ of 2.3 that is too damped to count as a plasmon. With such a loss a zero counts only if its width is under a fifth of its energy, and this one's width is 2.51 eV. The lowest zero that is sharp, or has little loss, is the plasmon at 10.40 eV.", "For light polarised across c, the ε₂ of the transitions between bands is already over 1 at 0.3 eV, the lowest energy that is looked at, so no onset is given. A clear window, in which it stays under 1 just above the plasmon, is looked for only where the plasmon lies under 5 eV.", "At 633 nm, by axis, ε is −10 + 12i across c and −16 + 9.3i along c. Depending on the polarisation, it reflects 67% across c and 79% along c, a contrast of 12 points.", "The absorption of a small sphere of it in water has no strong, clear peak between 0.5 and 5 eV, but rises to 95 μm² per μm³ by 5 eV. The sphere's plasmon needs ε₁ near −3.5 and a small ε₂.", "From 0.39 eV to 0.78 eV, ε₁ is negative for one polarisation and positive for another, and that is the widest of several such stretches. But to count as hyperbolic it has to be larger in size than ε₂ in both, and no such range is 0.05 eV wide. Within that stretch it comes nearest at 0.58 eV, where ε is −83 + 63i across c and 51 + 86i along c."]}, "run_times": {"this_property": ["r²SCAN single point with independent-particle optics (10 atoms, 324 k-points, 162-point k-mesh for the optics, 157 bands, k·p interpolation between the k-points): 2.0 min on 4 vCPUs (AMD EPYC)."]}}